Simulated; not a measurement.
{"formula": "ZrO2", "space_group": "Pca2_1", "property": "point defect", "of": {"defect": "Ag on Zr's site"}, "method": {"name": "HSE06 supercell at one k-point, with the atoms relaxed from where r²SCAN left them after a search in PBEsol, and corrected for its size, with r²SCAN's changes of energy in a larger supercell of 192 atoms", "program": "VASP 6.6.1, with our DFT code for the band gap and the permittivities, and pydefect 0.10.1 for the correction", "known_error": "Twelve levels of V to Ni in five semiconductors, none an oxide or halide, lay 0.2 eV too near the valence band on average and up to 0.75; those tests had no larger supercell, no relaxation in the hybrid and no 4d or 5d guest. This method failed a later check on impurities of many sorts, though it would have passed without the cases in Ge. It missed 11 of 52 measured levels, and we allowed at most a fifth. With each missed one put at a band edge, it was off by 17% of the gap on average, and a guess of mid-gap by 24%. That leaves out 54 more, which it hadn't settled or hadn't been run for. Of the 33 in hosts other than Ge it missed 2, and was off by 9%, against that guess's 24%."}, "notes": ["Charges from +1 to −3 were calculated, in a supercell of 96 atoms whose images lie 10.6 Å apart. There, at one mean-value k-point, away from Γ, VASP relaxed 50 defect structures with PBEsol, and then, with r²SCAN, the best at each charge that the defect held. A relaxation stops, often at its first step in the second functional, once it is predicted to gain under 4 meV more in the first or 8 meV in the second, and that gain is counted. One that runs out of steps may have up to 50 meV left. The size correction (after Kumagai and Oba) uses a static permittivity of 22 to 28 by axis.", "Where Ag has a partly filled d or f shell, its levels are less sure, since its starting structures and spins come from semilocal functionals, and a hybrid too can misplace such a shell.", "Each charge's spin was chosen at a k-point that splits degenerate levels, and in PBEsol unless another came close there, so a higher one may be the true one. Only the nearest neighbours are listed, so longer bonds may be left out.", "The remaining notes are on the crystal's structure and ground state.", "The gap in r²SCAN is typically 20 to 30% too narrow, by our tests."], "caution": "Some of these results are doubtful; see the notes after them.", "values": {"host_band_gap_eV": 5.51, "stable_charges": [1, 0, -1, -2, -3], "transition_levels": [{"charges": "+1/0", "above_valence_band_eV": 0.38, "below_conduction_band_eV": 5.13}, {"charges": "0/-1", "above_valence_band_eV": 1.1, "below_conduction_band_eV": 4.4}, {"charges": "-1/-2", "above_valence_band_eV": 1.72, "below_conduction_band_eV": 3.78}, {"charges": "-2/-3", "above_valence_band_eV": 2.67, "below_conduction_band_eV": 2.84}], "capture_of_a_carrier": {"charge_before": -2, "captures": "electron", "zero_phonon_line_eV": 2.84, "relaxation_energy_eV": 1.11, "mean_phonon_energy_meV": 65, "huang_rhys_factor": 16.9, "classical_barrier_to_nonradiative_capture_eV": 0.68, "emission_peak_if_radiative_eV": 1.73, "emission_width_at_300_K_eV": 0.69}}, "structure": {"cell": {"a": 5.287, "b": 5.073, "c": 5.098}, "sites": [["Zr", "4a", 0.0306, 0.2336, 0], ["O", "4a", 0.1342, 0.4323, 0.3582], ["O", "4a", 0.2294, 0.9637, 0.7512]], "relaxed_in": "r²SCAN", "starting_structure": "a calculated one from the Materials Project"}, "ground_state": {"method": "r²SCAN", "program": "our DFT code", "energy_above_hull_meV_per_atom": 17, "magnetic_order": "none"}, "notes_on_the_results": {"notes": ["VASP then relaxed the perfect cell and five of the defect's structures in HSE06, on the same lattice. The perfect cell's atoms moved by up to 0.02 Å, which gained 0.04 eV, and the defect's structures were given the same moves beforehand. The valence-band top is the perfect cell's highest level, moved by r²SCAN's step from its k-point to the true top. The gap of 5.51 eV is HSE06's by our DFT code on r²SCAN's structure, plus the 0.01 eV by which relaxing widened it at the cell's k-point.", "With r²SCAN, VASP also relaxed the states that are stable or nearly so in a larger supercell, of 192 atoms whose images lie 14.4 Å apart, and corrected them likewise. That changed their energies by +0.02 eV at +1, 0.00 eV at 0, 0.00 eV at −1, −0.03 eV at −2 and −0.03 eV at −3. HSE06 wasn't run in that cell, and its energies at those charges are given the same changes.", "As the Fermi level rises through the gap, the defect's charge goes from +1 to 0, then −1, then −2, then −3. (+1/0) lies 0.38 eV above the valence-band top and 5.13 eV below the conduction-band bottom. (0/−1) lies 1.10 eV above the valence-band top and 4.40 eV below the conduction-band bottom. (−1/−2) lies 1.72 eV above the valence-band top and 3.78 eV below the conduction-band bottom. (−2/−3) lies 2.67 eV above the valence-band top and 2.84 eV below the conduction-band bottom.", "Counting from the valence-band top, the study from r²SCAN's energies, in HSE06's gap of 5.50 eV on r²SCAN's structure, has (+1/0) at 0.78 eV; (0/−1) at 1.30 eV; (−1/−2) at 2.01 eV; (−2/−3) at 2.90 eV.", "At a charge of −3, it has 7 O at 2.20 to 2.60 Å, where Zr had 7 O at 2.04 to 2.29 Å. At a charge of −2, with one unpaired electron and 52% of the atoms' spin on one Ag, it has 5 O at 2.09 to 2.47 Å, where Zr had 7 O at 2.04 to 2.29 Å (of which 2 O are now 2.56 to 2.69 Å away). At a charge of −1, it has 4 O at 1.99 to 2.09 Å, where Zr had 7 O at 2.04 to 2.29 Å (of which 3 O are now 2.46 to 2.76 Å away). At a charge of 0, with one unpaired electron and 55% of the atoms' spin on one O, it has 5 O at 2.00 to 2.27 Å, where Zr had 7 O at 2.04 to 2.29 Å (of which 2 O are now 2.59 to 2.77 Å away), and lies 0.3 Å off the site. At a charge of +1, it has 6 O at 1.99 to 2.12 Å, where Zr had 7 O at 2.04 to 2.29 Å (of which 1 O is now 2.90 Å away), and lies 0.3 Å off the site.", "The defect's own relaxation in HSE06 gained 0.11 eV at +1, 0.06 eV at 0, 0.02 eV at −1, 0.02 eV at −2 and 0.02 eV at −3.", "At a charge of −2 the defect can capture an electron from the conduction-band bottom, which frees 2.84 eV. The atoms then move, by 2.3 amu^½ Å in mass-weighted distance, and give 1.11 eV to phonons, so the emission peaks at 1.73 eV. Of that relaxation, 0.31 eV is the correction for the cell's size, mostly for the ions' polarisation beyond it. The motion and its forces are only those within the cell. By the forces that set off that motion, the phonons' mean energy is 65 meV, and so the Huang–Rhys factor is 17. That makes the band 0.63 eV wide at half its height in the cold, and 0.69 eV at 300 K. The two states' parabolas cross 0.68 eV up, which is the classical barrier to capture without light. Any error in HSE06's gap passes into these energies. Stiff modes rule the phonons' mean energy, so the Huang–Rhys factor is a lower bound. This isn't the light of a transition within Ag's own d or f shells, which wasn't calculated. In our one test, HSE06 put the emission of C in GaN 0.6 eV too low.", "HSE06 often makes so wide a gap too narrow, by a few tenths of an eV or, in the widest, by over 2 eV, so levels may lie further from one edge or both than is given, and one just inside the true gap may be missed.", "The functionals r²SCAN and HSE06 agree that this defect can turn positive (a donor level) or negative (an acceptor level), and that it is stable at a charge of +1, 0, −1, −2 and −3. A level counts here however deep it is, and needn't dope the crystal. Of the levels that can be compared, (+1/0) differs most: r²SCAN and HSE06 put it 14% and 7% of the way up their gaps, and differ by 7% of the gap. These results aren't independent: the hybrid starts from r²SCAN's structures and spins and tries no other charge, and r²SCAN takes HSE06's band edges. The defect wasn't calculated in DD-RSH-CAM.", "Across a series of dopants on Zr's site in this crystal, r²SCAN, HSE06 and DD-RSH-CAM agree on the trend of the levels that all three give as values. Among 12 dopants, 24 pairs of those levels have the same charges and lie at least 5% of the gap apart in some functional, and all three put 24 of these pairs in the same order. That leaves out any level that one of them doesn't settle, on which they may agree less. On whether a dopant can turn positive, negative, both or neither anywhere in the gap, they agree for 9 of the 10 whose stable charges all three give.", "The remaining notes are on the crystal's structure and ground state.", "The crystal lies 17 meV per atom above another structure of this formula, a measured one (COD 2300296) in space group P2_1/c."]}, "run_times": {"this_property": ["Our DFT code, r²SCAN single point (12 atoms, 72 k-points): 4 s on 4 vCPUs (AMD EPYC).", "Our DFT code, HSE06 single point with band energies (12 atoms, 36 k-points, bands at 8 k-points): 55 s on 16 vCPUs (Intel Xeon).", "Our DFT code, r²SCAN single point with band energies (12 atoms, 128 k-points, bands at 4 k-points): 6 s on 4 vCPUs (AMD EPYC).", "Our DFT code, r²SCAN DFPT Γ-point phonons, permittivity and Born charges with their ground state (12 atoms, 72 k-points, further k-points of its own for the field's response): 13 s on 16 vCPUs (AMD EPYC).", "pydefect, finite-size charge corrections, 61 runs: 2 to 3 s each on 4 vCPUs (AMD EPYC), summing to 2.8 min.", "Its runs, timed or not, include those on the perfect crystal, and the semilocal search for the defect's structures."]}}